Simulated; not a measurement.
{"material": "amorphous C₆₉Si₃₁ at 2.896 g/cm³", "nominal_atomic_percent": {"C": 69.0, "Si": 31.0}, "how_its_cells_were_made": "Learned potentials (NEPs) cooled 6 melts of about 100 atoms (starting temperature 4000 to 4400 K) at 9.1 to 150 K/ps, at the stated density. Of several coolings of each, the amorphous one of lowest energy was annealed by the learned potential PET-MAD. The amorphous ones were 2 from NEP89 and 2 from the NEP fitted to PBEsol. VASP, in r²SCAN+rVV10 without spin, then relaxed each glass's atoms at 0 K. Springs hindered gas molecules from forming while it was hot. The density is an input. So fast a quench leaves far more dangling bonds than a real film has, and the composition may really crystallise or unmix.", "cell": "Number 4 of 4. One cell's values scatter about the glass's.", "atoms_in_the_cell": {"C": 69, "Si": 31}, "structure": {"method": "A learned potential's quench, last relaxed in r²SCAN+rVV10 by our DFT code.", "cubic_cell_side_angstrom": 9.914, "positions_angstrom": {"C": [[2.63, 1.73, 3.67], [8.54, 6.99, 0.0], [3.27, 4.18, 9.25], [0.32, 1.19, 9.21], [4.45, 0.84, 9.54], [3.43, 4.93, 5.65], [8.93, 5.3, 7.75], [4.81, 9.5, 0.5], [3.97, 6.09, 5.06], [5.69, 4.76, 7.79], [0.23, 9.04, 6.57], [2.24, 4.88, 6.31], [4.45, 6.23, 0.06], [1.54, 6.15, 6.58], [3.6, 3.68, 0.59], [7.4, 7.81, 5.52], [2.02, 7.31, 5.86], [8.09, 3.05, 5.64], [8.2, 0.49, 7.09], [2.31, 9.5, 4.92], [2.73, 8.19, 9.03], [5.55, 1.62, 7.24], [2.6, 4.46, 2.6], [9.27, 2.78, 4.69], [6.02, 2.44, 1.48], [1.65, 0.55, 3.92], [3.9, 4.53, 1.82], [9.69, 5.11, 3.82], [7.31, 6.72, 8.99], [8.13, 2.93, 8.95], [9.88, 7.27, 2.61], [6.7, 8.0, 2.34], [3.99, 1.4, 2.88], [4.06, 6.04, 1.52], [5.4, 4.3, 4.45], [1.1, 2.06, 8.37], [0.53, 8.27, 1.6], [0.1, 3.7, 3.99], [0.58, 5.96, 3.01], [3.44, 5.57, 9.03], [5.06, 5.8, 4.26], [2.18, 9.55, 9.02], [6.66, 5.29, 6.96], [0.75, 3.04, 7.48], [8.45, 5.64, 4.44], [1.25, 8.55, 5.56], [2.51, 1.95, 8.53], [7.64, 5.91, 7.81], [3.09, 3.22, 8.08], [9.48, 8.11, 7.45], [2.01, 3.56, 6.9], [8.08, 9.91, 0.46], [6.5, 1.49, 2.5], [5.97, 0.51, 4.72], [0.85, 9.77, 9.26], [6.49, 8.02, 8.76], [3.22, 7.29, 5.21], [2.99, 0.52, 5.92], [4.28, 3.75, 5.42], [1.92, 5.68, 2.53], [9.52, 0.33, 6.37], [3.33, 8.46, 4.41], [5.55, 1.52, 8.74], [4.13, 8.41, 3.33], [8.72, 9.73, 3.71], [3.06, 0.8, 8.99], [2.72, 6.56, 1.78], [8.58, 6.94, 5.13], [5.51, 1.17, 3.43]], "Si": [[9.68, 8.18, 4.21], [1.34, 9.91, 2.13], [7.02, 8.95, 4.11], [6.47, 2.79, 9.65], [2.91, 2.33, 5.46], [8.14, 6.89, 1.89], [8.41, 1.1, 8.89], [9.8, 1.01, 4.68], [4.71, 0.44, 6.1], [4.61, 7.97, 9.28], [9.43, 8.63, 0.04], [8.91, 3.51, 7.35], [6.56, 8.96, 0.64], [7.04, 1.52, 6.1], [5.19, 6.99, 2.85], [7.39, 4.8, 1.72], [7.64, 8.57, 7.24], [4.26, 2.07, 1.09], [2.01, 6.55, 8.45], [9.66, 6.52, 6.66], [1.57, 3.07, 2.95], [9.86, 5.74, 9.36], [0.33, 1.93, 1.21], [3.79, 9.59, 2.05], [8.29, 0.82, 2.16], [6.03, 5.33, 9.57], [7.11, 4.6, 5.24], [4.75, 3.31, 7.2], [9.07, 3.77, 0.46], [5.53, 3.9, 2.61], [2.19, 7.97, 0.91]]}}, "density": {"method": "It's an input.", "g_per_cm3": 2.9}, "pressure": {"method": "The static pressure at that density, in r²SCAN+rVV10 by our DFT code.", "known_error": "It was within 1.5 GPa of VASP's in 19 films. It depends on the quench, and isn't a prediction of a deposited film's stress.", "gpa": 5.6}, "thermal_conductivity": {"method": "Calculated by the harmonic theory of Allen and Feldman, in r²SCAN+rVV10 without spin, by our plane-wave PAW DFT code. That relaxed the cell's atoms again at its volume, to 0.003 eV/Å, and found its force constants by perturbation theory, at 500 eV and the k-point (¼, ¼, ¼). They were interpolated to 4×4×4 wavevectors. The long-ranged forces of the Born charges are left out in this cell, where the filled and empty levels at that k-point, which may be a defect's, lie within 0.5 eV, and the levels there are smeared by 0.05 eV. A mode's diffusivity sums its couplings to the others by the heat flux, and we gave that sum's delta function a Gaussian's standard deviation of 2.1 meV, which is four spacings of the lower half of the modes. The modes have Bose–Einstein statistics, and the structure is frozen at every temperature. Anharmonicity, the long free paths of sound waves, any electrons' heat and a film's interfaces are left out.", "known_error": "It failed its check, and can read far too low. For 17 films of silicon nitride, silicon and carbon at room temperature, it gave a median 0.7 of the measured value, and 0.4 to 1.0 for eight in ten. It told them apart no better than one constant does. Hydrogenated silicon came out at a third of the measured value, and a bulk diamond-like carbon at under a tenth. Three carbon films read 0.8 to 1.5 at room temperature, and 0.4 to 0.9 at 100 K.", "cautions": ["Some of these results are doubtful; see the notes after them."], "at_300_k_w_per_m_k": 1.27, "along_x_y_and_z_at_300_k_w_per_m_k": [1.32, 1.42, 1.08], "by_temperature_w_per_m_k": {"100 K": 0.466, "150 K": 0.764, "200 K": 0.991, "250 K": 1.15, "300 K": 1.27, "400 K": 1.42, "500 K": 1.51, "600 K": 1.56}, "notes_on_the_results": {"cautions": ["In this cell, halving or doubling the Gaussian changes the value at 300 K by 10%.", "In this cell, halving or doubling the Gaussian changes the value at 100 K by 25%."]}}, "notes_on_the_results": {"remarks": ["2 of the 6 melts ended with crystallites or stacked layers, and are left out."]}, "run_times": ["r²SCAN+rVV10 relaxation, perturbation theory and Allen–Feldman sums in our DFT code (100 atoms): 354 s on 16 vCPUs (AMD EPYC)."]}